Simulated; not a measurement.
{"formula": "CdNi2Cl6", "space_group": "P-31m", "property": "magnetic ground state among collinear orders", "method": {"name": "r²SCAN+U+rVV10 (U = 2.4 eV on Ni)", "program": "dft", "known_error": "On oxides and halides with a U in our tests, it told rightly whether a magnet has a net moment or is an antiferromagnet in 158 of 184, missed measured ordered moments by 0.3 μB on average, and gave an order to 10 of 11 that really have none. Its competing phases and elements may have used any of our builds. Put on one zero, their energies agreed within 0.13 meV per atom in nine of ten, but about one magnetic run in fifty ended in another state."}, "notes": ["The moments are spins alone, and a site's is that within a sphere whose radius is about 0.4 of its atom's shortest bond.", "In our tests on five chlorides and bromides, the gap in r²SCAN with a U was up to 1.5 eV too narrow."], "caution": "Some of these results are doubtful; see the notes after them.", "structure": {"cell": {"a": 6.216, "c": 5.821}, "sites": [["Cd", "1a", 0, 0, 0], ["Ni", "2c", "1/3", "2/3", 0], ["Cl", "6k", 0.3569, 0, 0.2346]], "relaxed_in": "r²SCAN+U+rVV10 (U = 2.4 eV on Ni)", "starting_structure": "a calculated one from the Alexandria database"}, "values": {"magnetic_order": "antiferromagnetic", "kind_of_order_is_decided_in_this_method": true, "net_moment_μB_per_formula_unit": 0.0, "site_moments_μB": {"Ni": [1.68, -1.68], "Cl": [0.09, -0.09]}, "list_of_orders": [{"order": "the ground state's order (spins opposed in none of the Ni–Ni pairs at 3.59 Å, all at 5.82 Å and none at 7.18 Å)", "energy_meV_per_magnetic_atom": -0.9}, {"order": "parallel spins", "energy_meV_per_magnetic_atom": 0}, {"order": "spins opposed in 1/3 of the Ni–Ni pairs at 3.59 Å, none at 5.82 Å and all at 7.18 Å", "energy_meV_per_magnetic_atom": 2.0}, {"order": "spins opposed in 1/3 of the Ni–Ni pairs at 3.59 Å, all at 5.82 Å and all at 7.18 Å", "energy_meV_per_magnetic_atom": 2.3}, {"order": "spins opposed in all of the Ni–Ni pairs at 3.59 Å, all at 5.82 Å and all at 7.18 Å", "energy_meV_per_magnetic_atom": 7.6}]}, "ground_state": {"method": "r²SCAN+U+rVV10", "program": "dft", "energy_above_hull_meV_per_atom": 18}, "notes_on_the_results": {"notes": ["By their coarse meshes of k-points, the list's energies can be several meV off.", "Spins are parallel out to 3.59 Å, and opposed in all of the Ni–Ni pairs at 5.82 Å and in none at 6.22 Å. The spins form alternating (001) layers, 5.8 Å apart.", "This is the lowest state found from 15 collinear starts. The list's distances and energies, per Ni, are from rougher runs with fewer k-points, on the structure relaxed from parallel spins. With the full k-points, and relaxed only where that promised a gain, this state lies 0.9 meV per Ni below parallel spins. Relaxing this order promised next to no gain, so its structure is the one to which the parallel start relaxed. The list leaves out further states, from +2.5 up."]}}